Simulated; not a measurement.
{"formula": "V2Pd8Ge", "space_group": "Immm", "property": "Bader charges", "method": {"name": "r²SCAN, with Bader's analysis of the density", "program": "our DFT code", "known_error": "In our tests on over 100 crystals, our DFT code's and VASP's mean charges of an element differed by 0.01 e in the median, and by about 0.3 e at most, in perchlorates, where our DFT code's match a calculation with all the electrons."}, "notes": ["Sites are numbered by element in the order of the structure's list, and are given only where an element's atoms differ by 0.05 e or more.", "A Bader charge is not an oxidation state: in a salt it's usually smaller, and in an alloy it also counts how the atoms share the space.", "Our own script averages the atoms' charges, and gives any maximum of the density on a bond between two like atoms of a non-metal or metalloid to those atoms.", "Electrons between the atoms, as in an electride, count as an atom's unless the density has a maximum there.", "The remaining notes are on the crystal's structure and ground state.", "r²SCAN can give a metal moments that are too large, or that the real one lacks, and can choose the wrong order."], "values": {"mean_charges_e": {"V": 1.27, "Pd": -0.39, "Ge": 0.57}, "charges_of_unlike_sites_e": {"Pd1": -0.28, "Pd2": -0.38, "Pd3": -0.44}, "mean_basin_volumes_Å3": {"V": 10.2, "Pd": 16.7, "Ge": 12.0}}, "structure": {"cell": {"a": 4.419, "b": 5.637, "c": 13.328}, "sites": [["V", "4i", 0, 0, 0.1911], ["Pd", "4g", 0, 0.2416, 0], ["Pd", "4j", 0.5, 0, 0.3156], ["Pd", "8l", 0, 0.2643, 0.3606], ["Ge", "2c", 0.5, 0.5, 0]], "relaxed_in": "r²SCAN", "starting_structure": "a calculated one from the Alexandria database"}, "ground_state": {"method": "r²SCAN", "program": "our DFT code", "energy_above_hull_meV_per_atom": 62, "magnetic_order": "antiferromagnetic"}, "run_times": {"this_property": ["Our DFT code, r²SCAN single point with Bader charges (22 atoms, 270 k-points, spin-polarised): 3.8 min on 16 vCPUs (Intel Xeon)."]}}